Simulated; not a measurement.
{"formula": "Hf6RhIn2", "space_group": "P-62m", "property": "Bader charges", "method": {"name": "r²SCAN, with Bader's analysis of the density", "program": "our DFT code", "known_error": "In our tests on over 100 crystals, our DFT code's and VASP's mean charges of an element differed by 0.01 e in the median, and by about 0.3 e at most, in perchlorates, where our DFT code's match a calculation with all the electrons."}, "notes": ["Sites are numbered by element in the order of the structure's list, and are given only where an element's atoms differ by 0.05 e or more.", "A Bader charge is not an oxidation state: in a salt it's usually smaller, and in an alloy it also counts how the atoms share the space.", "Our own script averages the atoms' charges, and gives any maximum of the density on a bond between two like atoms of a non-metal or metalloid to those atoms.", "Electrons between the atoms, as in an electride, count as an atom's unless the density has a maximum there.", "The values leave out spin–orbit coupling."], "values": {"mean_charges_e": {"Hf": 0.92, "Rh": -2.51, "In": -1.51}, "charges_of_unlike_sites_e": {"Hf1": 0.84, "Hf2": 1.0}, "mean_basin_volumes_Å3": {"Hf": 18.6, "Rh": 25.2, "In": 27.3}}, "structure": {"cell": {"a": 8.09, "c": 3.372}, "sites": [["Hf", "3f", 0.3906, 0, 0], ["Hf", "3g", 0.7469, 0, 0.5], ["Rh", "1a", 0, 0, 0], ["In", "2d", "1/3", "2/3", 0.5]], "relaxed_in": "r²SCAN", "starting_structure": "a calculated one from the Alexandria database"}, "ground_state": {"method": "r²SCAN", "program": "our DFT code", "energy_above_hull_meV_per_atom": 5, "magnetic_order": "none"}, "run_times": {"this_property": ["Our DFT code, r²SCAN single point with Bader charges (9 atoms, 540 k-points): 69 s on 4 vCPUs (Intel Xeon)."]}}